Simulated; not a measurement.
{"formula": "LaTi0.5Cr1.5Al20", "space_group": "Fd-3m", "property": "random alloy", "of": {"alloy": "La(Ti1-xCrx)2Al20", "x": 0.75}, "method": {"name": "r²SCAN on a special quasirandom cell of 92 atoms, at 0 K and without the entropy of mixing", "program": "The DFT code, and icet 4.0 for the arrangement", "known_error": "We have no test on such alloys, and in our tests on eight alloys of two metals, the mixing energy missed the measured or fitted one by 17 meV per atom on average, and by 48 in Cu–Au."}, "notes": ["In our tests two codes' mixing energies differed by up to 1.3 meV per atom, which here would be 0.08 eV in the interaction parameter.", "In our tests on metals, r²SCAN made strong magnets' moments 14% too large on average, and gave moments to many that have no magnetic order, which can also shift a mixing energy.", "The cell holds only 2 Ti atoms, so it is a rough stand-in for a random alloy.", "The distances are means over each shared site's 12 nearest atoms.", "r²SCAN puts the magnetic metals Cr, Fe and Co too low in energy beside many of their compounds, so one that has been made can seem unstable, most of all where that element is among its competing phases. In our tests, the formation energies of CoSb, Co₂P, Zr₂Co, HfCo₂, FeGe, FeSi and Cr₃Si lay about 0.1 to 0.2 eV per atom above measured ones, but those of Pt's alloys with Cr or Fe (CrPt₃, FePt, FePt₃ and Fe₃Pt) lay about as far below."], "structure": {"origin_choice": 2, "cell": {"a": 14.495}, "sites": [["La", "8a", 0.125, 0.125, 0.125], [{"Ti": 0.25, "Cr": 0.75}, "16d", 0.5, 0.5, 0.5], ["Al", "16c", 0, 0, 0], ["Al", "48f", 0.4887, 0.125, 0.125], ["Al", "96g", 0.0581, 0.0581, 0.3272]], "relaxed_in": "r²SCAN", "starting_structure": "one between the relaxed LaTi2Al20 and LaCr2Al20, both begun in the structure of LaTi2Al20, which is a measured one from the Crystallography Open Database"}, "values": {"mixing_energy_meV_per_atom": 3.4, "interaction_parameter_eV_per_shared_site": 0.211, "formation_energy_eV_per_atom": -0.17, "net_spin_moment_μB_per_atom": 0.1, "mean_sizes_of_spin_moments_in_atomic_spheres_μB": {"Cr": 1.69, "Ti": 0.06}, "density_g_per_cm3": 3.4, "volume_Å3_per_atom": 16.55, "volume_above_vegards_law_percent": 0.0, "mean_nearest_neighbour_distances_Å": {"Ti–Al": 2.7, "Cr–Al": 2.66}}, "ground_state": {"method": "r²SCAN", "program": "dft", "energy_above_hull_meV_per_atom": 7}, "notes_on_the_results": {"notes": ["Among measured and predicted phases the hull is of Al, CrAl3 (I4/mmm), LaTi2Al20 (Fd-3m) and La3Al11 (Immm), and lies 4 meV per atom below the end members in this structure, from which the mixing energy is taken.", "The mixing energy takes the end members on the cell's own k-points, and would be 3.4 meV per atom with them on their usual meshes. In our tests on small cells of metals, the k-points left errors of up to 4 meV per atom in the mixing energy.", "The cell's spins were started in the ferromagnetic order that was found for LaCr2Al20. No other start was tried, so a lower state may exist, and a real alloy's spins may be disordered. The mixing energy is taken from each end member's own lowest state, which for LaTi2Al20 has no moments.", "The structure is the supercell's average, in LaTi2Al20's symmetry, and the atoms lie up to 0.04 Å from its sites. A learned potential took the relaxation's first steps, and DFT finished it.", "The formation energy is relative to double hcp La, antiferromagnetic bcc Cr, ω-Ti (lower in r²SCAN than its usual form) and fcc Al."]}, "run_times": {"this_property": ["The learned potential PET-MAD, first guess at the structure, which DFT may not use (46 atoms): 7 s on 4 vCPUs (AMD EPYC).", "r²SCAN single point (46 atoms, 16 k-points, spin-polarised): 18 s on 4 vCPUs (AMD EPYC).", "r²SCAN single point, 3 runs (46 atoms): from 5 s (4×4×4 k-mesh, light settings) to 11 s (4×4×4 k-mesh, spin-polarised, light settings) on 16 vCPUs (AMD EPYC), summing to 25 s.", "r²SCAN relaxation (46 atoms, 4×4×4 k-mesh, 4 steps): 13 s on 16 vCPUs (AMD EPYC).", "r²SCAN single point with band energies (46 atoms, 4×4×4 k-mesh, bands at 32 k-points): 21 s on 16 vCPUs (Intel Xeon).", "The learned potential PET-OMat, first guess at the structure, which DFT may not use (46 atoms): 8 s on 4 vCPUs (Intel Xeon).", "r²SCAN single point (46 atoms, 16 k-points, spin-polarised): 36 s on 4 vCPUs (Intel Xeon).", "r²SCAN single point, 14 runs: from 5 s (46 atoms, 4×4×4 k-mesh, light settings) to 5.2 min (92 atoms, 75 k-points, spin-polarised) on 16 vCPUs, summing to 13 min.", "r²SCAN relaxation, 3 runs (spin-polarised, 4 steps): from 14 s (46 atoms, 4×4×4 k-mesh) to 9.7 min (92 atoms, 32 k-points) on 16 vCPUs, summing to 11 min.", "r²SCAN single point with band energies (46 atoms, 5×5×5 k-mesh, bands at 32 k-points, spin-polarised): 24 s on 16 vCPUs (AMD EPYC).", "The learned potential PET-OMat, relaxations of the shaken end members, with the choice of their supercell (92 atoms): 32 s on 4 vCPUs (Intel Xeon).", "icet and the learned potential PET-OMat, search for a special quasirandom structure, and its relaxation to start DFT from (92 atoms): 24 s on 4 vCPUs (Intel Xeon).", "Together these used 6.8 vCPU-hours.", "Its runs, timed or not, include those on its pure end members."]}}